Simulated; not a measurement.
{"formula": "Y3HfGa12", "space_group": "P4/mmm", "property": "optical response and colour of a metal", "method": {"name": "r²SCAN", "program": "dft", "known_error": "In our tests on 21 metals, its reflectance near 633 nm missed the measured one by 4 percentage points in the median, but by 19 to 28 in copper, TiN and AuAl₂, and in an earlier test by 38 in VN."}, "notes": ["The spectrum is that of independent particles, without local fields or spin–orbit coupling. The free electrons' damping isn't calculated, but taken as 0.1 eV. The transitions between bands are smeared by 0.1 eV, and their lifetimes, which would smooth peaks and dips, are left out.", "A reflectance is a flat surface's at normal incidence, and the colour is that of its mirror reflection in daylight. They and ε are means over polarisations. The film is free-standing and has that mean ε, and the sunlight is AM1.5G. The sphere is far smaller than the wavelength, and a value for a range is a mean over photon energy.", "The lowest plasmon is taken as the first energy at which ε₁ rises through zero with an ε₂ under 2, or under 5 if that zero is sharp. The strongest peak of energy loss can lie far higher. Over 8 eV ε₁ often grazes zero, so the plasmon can be many eV wide, and another zero could have counted. Its energy hasn't been tested against measurement."], "structure": {"cell": {"a": 4.2, "c": 16.803}, "sites": [["Y", "1a", 0, 0, 0], ["Y", "2g", 0, 0, 0.2565], ["Hf", "1b", 0, 0, 0.5], ["Ga", "1c", 0.5, 0.5, 0], ["Ga", "1d", 0.5, 0.5, 0.5], ["Ga", "2h", 0.5, 0.5, 0.2512], ["Ga", "4i", 0, 0.5, 0.1277], ["Ga", "4i", 0, 0.5, 0.3823]], "relaxed_in": "r²SCAN", "starting_structure": "a calculated one from the Alexandria database"}, "values": {"unscreened_plasma_energy_of_free_electrons_eV": 5.72, "least_unscreened_plasma_energy_over_polarisations_eV": 5.33, "polarisation_of_plasmon_and_onset": "none, as they are those of the mean ε", "lowest_plasmon_eV": 14.31, "interband_onset_eV": null, "reflectance_percent": {"450 nm": 69, "550 nm": 67, "633 nm": 68, "650 nm": 68}, "permittivity_at_633_nm": {"ε1": -12, "ε2": 30}, "interband_ε2": {"0.5 eV": 137, "0.75 eV": 48, "1 eV": 28, "1.25 eV": 25, "1.5 eV": 34, "2 eV": 29, "3 eV": 15, "5 eV": 7.2}, "plasmonic_quality_−ε1/ε2_at_633_nm": 0.39, "colour_CIELAB": {"L*": 86, "a*": -1, "b*": -1, "C*": 1}, "sunlight_absorbed_by_an_opaque_piece_percent": 28, "daylight_through_a_10_nm_film_percent": 13, "width_of_hyperbolic_range_eV": 0.0, "absorption_of_a_small_sphere_in_water_um2_per_um3": {"400 to 700 nm": 10, "700 to 1350 nm": 3.8}, "mean_interband_ε2_from_800_to_2500_nm": 43}, "ground_state": {"method": "r²SCAN", "program": "dft", "energy_above_hull_meV_per_atom": 48, "magnetic_order": "none"}, "notes_on_the_results": {"notes": ["The free electrons' plasma energy is 5.72 eV (5.9 across c and 5.3 along c). With the transitions between bands, the lowest plasmon lies at 14.31 eV, where the mean ε₁ rises through zero and ε₂, with the free electrons' part, is 0.20.", "Up to 8 eV, the mean ε₂ of the transitions between bands has a local peak of 35 at 1.7 eV. It is already over 1 at 0.3 eV, the lowest energy that is looked at, so no onset is given. A clear window, in which it stays under 1 just above the plasmon, is looked for only where the plasmon lies under 5 eV.", "The absorption of a small sphere of it in water has no strong, clear peak between 0.5 and 5 eV, but rises to 74 μm² per μm³ by 5 eV. The sphere's plasmon needs ε₁ near −3.5 and a small ε₂."]}, "run_times": {"this_property": ["r²SCAN single point with independent-particle optics (16 atoms, 256 k-points, 128-point k-mesh for the optics, 218 bands, k·p interpolation between the k-points): 2.4 min on 4 vCPUs (AMD EPYC)."]}}